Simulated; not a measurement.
{"step": "SiF2N(CH3)2* → N(CH3)2* + SiF2*", "face": "NiSi(111)", "about": "Part of a network of reactions for the thermal atomic layer deposition of NiSi on itself. The slab was cut from the crystal at rev-vdW-DF2's lattice (a = 5.156, b = 3.364, c = 5.600 Å), and is 8.2 Å thick, with its lowest 57% of atoms held and Ni and Si outermost. In rev-vdW-DF2 it had the lowest surface energy, by only 1 to 3%, of 39 endings of 9 low-index faces that aren't polar, each in its smallest cell, at chemical potentials midway between those of the film's equilibria with its two neighbouring solids. In rev-vdW-DF2's tests of this slab with Cl, CO and an adatom, a finer k-mesh than the energies' moved an energy of adsorption by up to 0.01 eV (0.8%), a wider cell (where the site was the same) by 0.009 eV (0.7%), and more held layers by 0.03 eV (2.3%), where the percentages are of those energies' mean size.", "method": "Plane-wave PAW DFT in our DFT code. rev-vdW-DF2 made the structures and vibrations, from starts that learned potentials proposed, and r²SCAN+rVV10, optB88-vdW and RPBE are single points on those structures. optB88-vdW is close kin to rev-vdW-DF2, so their agreement shows little, and RPBE has no dispersion, so it binds large fragments too weakly. A star marks what is adsorbed. Each fragment is alone in its cell on a clean face, where a film that grows is crowded and rough. Energies are electronic, with no zero-point energy unless they say so. The slab is Ni42Si48, with its lowest 51 atoms held, in a cell of 1.16 nm² by 25 Å, with a dipole correction. Its k-mesh is 2×2 shifted for structures and 3×3 shifted for energies, which are extrapolated from a Gaussian smearing of 0.2 eV. Each energy had a search for lower electronic states. rev-vdW-DF2's also tested for a magnet, and the other methods have spin only where it found one. Wavenumbers are with the slab held still, so by the reduced mass the stretch of a bond to one of its atoms is too low, by up to about half where that atom is much the lighter. Reactants and products are each at their lowest found, and apart, from runs that aren't among those timed here. Atoms count as bonded within 1.22 times the sum of their covalent radii plus 0.1 Å, and hollows of different stacking aren't told apart.", "search": "The learned potential PET-MAD began 18 scans and 40 guesses with the bonds half made, and refined the lowest, which it also tried at 24 other places. Another learned potential climbed from 32 copies of the lowest tops. DFT tried 3 of the lowest paths, and a lower one may exist. Moves between sites and conformers are taken to be faster than the step. One calculator jumped between all these structures, which is the likely cause of any warning on its trajectory's energy.", "known_errors": ["Against 15 barriers of small molecules on Ru, Rh, Ir and NiAl, derived from measurements (three are those of functionals that match molecular beams, one of them RPBE), the mean absolute error was 0.41 eV (46% of the mean size) in rev-vdW-DF2, 0.50 (55%) in r²SCAN+rVV10, 0.35 (39%) in optB88-vdW and 0.16 (18%) in RPBE. On average rev-vdW-DF2 put the 7 from the gas 0.56 eV (77%) too low, the 5 splittings on the surface 0.29 eV (31%) too low and the 3 recombinations 0.28 eV (22%) too high. In rev-vdW-DF2, 29 differences between them of over 0.2 eV (0.87 on average) were 58% off, and 86% had the right sign. So rev-vdW-DF2 missed our pass mark (0.2 eV and 25%, with differences under 50% off and 85% right in sign). RPBE met it. Trends between faces are barely tested. No measured case had a halogen, a precursor or a large ligand, or was on Mo or a silicide.", "A random 162 steps were searched again on PET-MAD alone, about three times as hard and from another seed. In rev-vdW-DF2 its top was over 0.1 eV lower (about 14% of a typical barrier) in 24, and that much higher in 11. Only 10 of the lower ones were converged saddles that lead to the products, and those were at most 0.5 eV lower.", "As a test of the program alone, VASP made r²SCAN+rVV10 single points on the same structures for 1099 steps of smaller fragments without spin. Its barriers differed from our DFT code's by a mean 0.004 eV (0.6% of their mean size), and by at most 0.03."], "outcome": "The top is a saddle that was converged on DFT's forces, with a negative curvature along its mode. DFT relaxations from its two sides gave the structures before and after it. Those could stop at 0.05 eV/Å, so either may be a shelf and no true minimum.", "top_above_the_reactants_eV": {"rev-vdW-DF2": 0.85, "r²SCAN+rVV10": 0.89, "optB88-vdW": 0.84, "RPBE": 0.84, "range": "0.05 eV, 6% of their mean size (0.05 eV without RPBE)"}, "reaction_energy_eV": {"rev-vdW-DF2": 0.24, "r²SCAN+rVV10": 0.29, "optB88-vdW": 0.21, "RPBE": -0.02, "range": "0.31 eV, 163% of their mean size (0.08 eV without RPBE)", "signs": "too near zero to tell"}, "rates": {"about": "By transition-state theory, at kT/h over the highest in free energy of the top and the two sides, with no tunnelling, diffusion or count of equivalent paths. Where two fragments meet, a constant is per site, and is to be multiplied by both coverages. The adsorbate's atoms vibrate harmonically on a rigid slab, with imaginary modes and those under 50 cm⁻¹ raised to that, which understates the entropy of what is loosely bound.", "°C": [200, 300, 400], "forward": {"rev-vdW-DF2_zero_point_change_to_the_top_eV": -0.06, "rev-vdW-DF2_prefactor_over_the_top_at_300_°C_per_s": "1.3e+13", "log10_rate_constant_per_s": {"rev-vdW-DF2": [4.6, 6.1, 7.2], "r²SCAN+rVV10": [4.2, 5.8, 6.9], "optB88-vdW": [4.7, 6.2, 7.3], "RPBE": [4.7, 6.2, 7.3], "range": [0.5, 0.4, 0.4], "range_without_RPBE": [0.5, 0.4, 0.4]}}, "backward": {"rev-vdW-DF2_zero_point_change_to_the_top_eV": 0.01, "rev-vdW-DF2_prefactor_over_the_top_at_300_°C_per_s": "3.4e+11", "log10_rate_constant_per_s": {"rev-vdW-DF2": [5.0, 6.1, 6.9], "r²SCAN+rVV10": [5.1, 6.2, 7.0], "optB88-vdW": [4.7, 5.9, 6.8], "RPBE": [2.3, 3.9, 5.0], "range": [2.8, 2.3, 2.0], "range_without_RPBE": [0.4, 0.3, 0.2]}}}, "in_rev-vdW-DF2": {"apart": {"SiF2N(CH3)2*": "N to 1 Si; Si to 1 Ni and 1 Si", "N(CH3)2*": "N to 1 Si", "SiF2*": "Si to 2 Si"}, "along_the_path": {"before": {"eV_against_the_top_on_the_structures_mesh": -0.45, "parting_N5–Si10_Å": 1.97, "bonded": "N to 1 Si; Si to 1 Ni and 1 Si"}, "top": {"eV_against_the_top_on_the_structures_mesh": 0.0, "parting_N5–Si10_Å": 2.92, "bonded": "N to 1 Si; Si to 1 Ni and 1 Si"}, "after": {"eV_against_the_top_on_the_structures_mesh": -0.08, "parting_N5–Si10_Å": 3.62, "bonded": "N to 1 Si; Si to 1 Ni and 1 Si"}}, "at_the_top": {"bonds_to_the_slab_Å": {"N5–Si(s)": [1.78], "Si10–Ni(s)": [2.22], "Si10–Si(s)": [2.41]}, "own_bonds_Å": {"C1–N5": 1.47, "N5–C6": 1.47, "Si10–F11": 1.62, "Si10–F12": 1.61}, "bader_charge_e": -0.61, "bader_charges_e": {"C1": 0.32, "N5": -1.39, "C6": 0.32, "Si10": 1.78, "F11": -0.87, "F12": -0.85}, "work_function_eV": {"clean": 4.92, "with_it": 4.74}, "d_band_centre_of_the_bonded_atoms_when_clean_eV": -2.02, "largest_move_of_a_slab_atom_Å": 0.21, "wavenumbers_cm-1": "68i 60 91 99 130 146 160 182 196 217 226 277 290 326 369 536 795 826 916 1025 1071 1115 1117 1213 1388 1408 1412 1424 1430 1450 2884 2887 2958 2972 2998 3012", "structure_Å": "C1 0.00 0.00 2.63; H2 -0.58 0.19 3.55; H3 -0.48 -0.83 2.09; H4 1.02 -0.33 2.92; N5 0.03 1.22 1.81; C6 0.57 2.33 2.60; H7 0.47 3.28 2.07; H8 0.01 2.41 3.55; H9 1.64 2.18 2.84; Si10 -2.83 1.69 1.56; F11 -2.17 2.99 2.27; F12 -3.28 0.85 2.86; Si(s) 0.49 1.15 0.09; Si(s) -2.65 0.07 -0.21; Ni(s) -4.18 2.11 -0.16"}}, "run_times": ["a search for a fragment's poses with the learned potential PET-MAD (102 atoms): 865 s on 16 vCPUs (AMD EPYC).", "a search for a step's saddles with the learned potential PET-MAD (102 atoms): 1,546 s on 16 vCPUs (Intel Xeon).", "rev-vdW-DF2 search for a saddle and its ends in our DFT code, with the learned potential PET-MAD choosing the steps, 2 runs (102 atoms): 426 to 448 s each on 16 vCPUs (AMD EPYC).", "rev-vdW-DF2 relaxation of a slab in our DFT code (90 atoms): 40 s on 16 vCPUs (AMD EPYC).", "rev-vdW-DF2 single point on a slab in our DFT code, with a search for lower electronic states, 3 runs (90 to 102 atoms): 27 to 422 s each on 16 vCPUs (AMD EPYC, Intel Xeon).", "r²SCAN+rVV10 single point on a slab in our DFT code, with a search for lower electronic states, 2 runs (90 to 102 atoms): 126 to 146 s each on 16 vCPUs (AMD EPYC).", "optB88-vdW single point on a slab in our DFT code, with a search for lower electronic states, 2 runs (90 to 102 atoms): 44 to 89 s each on 16 vCPUs (AMD EPYC).", "RPBE single point on a slab in our DFT code, with a search for lower electronic states, 2 runs (90 to 102 atoms): 29 to 87 s each on 16 vCPUs (AMD EPYC, Intel Xeon).", "searches for saddles and their ends with a learned potential, and not DFT (102 atoms): 23 s on one shared H100.", "rev-vdW-DF2 force constants of an adsorbate by finite differences in our DFT code, 2 runs (102 atoms): 760 to 1,744 s each on 16 vCPUs (Intel Xeon)."]}